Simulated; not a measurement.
{"formula": "HfZr3O8", "space_group": "I-42m", "property": "large polarons", "method": {"name": "r²SCAN, by Fröhlich's model and Feynman's solution of it, from the band masses, the Born charges and the vibrations at Γ", "program": "dft", "known_error": "In our tests on six simple semiconductors and halides, the electrons' coupling lay within 20% of the value that follows from measurements in five (listed by Devreese, arXiv:cond-mat/0004497) and was half of it in CuCl (whose measured phonon we took from memory), and holes, edges of d or f bands and compounds of Pb, Bi or Po weren't tested."}, "notes": ["Spin–orbit coupling is left out. Where the edge is made of the p, d or f levels of Hf, it can change a mass severalfold, and the other values change with the mass.", "Masses are in electron masses, at the polar phonons' energy from each band edge, and α is the Fröhlich coupling. The model leaves out short-range forces, which can trap a carrier whatever its α.", "Here k is in the reciprocal vectors of the cell that is given.", "The remaining notes are on the crystal's structure and ground state.", "The gap in r²SCAN is typically 20 to 30% too narrow, by our tests."], "values": {"electron_frohlich_coupling": 2.68, "electron_polaron_binding_meV": 181, "electron_polaron_mass_m_e": 1.7, "hole_frohlich_coupling": null, "hole_polaron_binding_meV": null, "hole_polaron_mass_m_e": null, "mean_longitudinal_polar_phonon_meV": 65}, "structure": {"cell": {"a": 5.084, "c": 10.444}, "sites": [["Hf", "2a", 0, 0, 0], ["Zr", "2b", 0, 0, 0.5], ["Zr", "4d", 0, 0.5, 0.25], ["O", "8i", 0.2487, 0.2487, 0.098], ["O", "8i", 0.2501, 0.2501, 0.8487]], "relaxed_in": "r²SCAN", "starting_structure": "an ordered model of a disordered alloy, made by putting other elements into a structure from the Materials Project or the Crystallography Open Database and relaxing it with the learned potential PET-OMat"}, "ground_state": {"method": "r²SCAN", "program": "dft", "energy_above_hull_meV_per_atom": 32, "magnetic_order": "none"}, "notes_on_the_results": {"notes": ["ε∞ is 4.99 and ε₀ is 63.6, and 1/ε∞ − 1/ε₀, as a mean over directions, is 0.182. The longitudinal polar modes that screen most lie between 25 and 92 meV. One mean stands for them only roughly.", "Electrons, at Γ: the conductivity mass is 0.90, and α uses ⟨√m⟩² = 0.97. Summed over the polar modes, α is 2.68, and with a mean phonon of 65 meV the length √(ħ/2mω) is 7.8 Å. The polaron is bound by 181 meV, and its mass is 1.7. With the band's anisotropy, the coupling is taken to add to the polaron's mass as α = 2.96 would in a round band. By direction and band, the masses run from about 0.68 to 2.3 or more, so one mass stands for them only roughly.", "Holes, at a point near k = (0.47, 0, 0): the conductivity mass is 1.7, and α uses ⟨√m⟩² = 2.1. Summed over the polar modes, α is 3.93, and with a mean phonon of 65 meV the length √(ħ/2mω) is 5.3 Å. The polaron is bound by 272 meV, and its mass is 7.1. With the band's anisotropy, the coupling is taken to add to the polaron's mass as α = 5.10 would in a round band. By direction and band, the masses run from about 0.76 to 5.7 or more, so one mass stands for them only roughly. So heavy a carrier, with so short a length, may really be a small polaron, which this model doesn't describe. None of these numbers for the holes counts as a value, since in r²SCAN another valley at the zone-boundary point k = (0, 0, 1), or a flat stretch of the band, lies within 0.05 eV of their edge, and the model leaves that out."]}, "run_times": {"this_property": ["r²SCAN DFPT Γ-point phonons, permittivity and Born charges with their ground state (12 atoms, 75 k-points, 75-point k-mesh for the density and further k-points of its own for the field's response): 21 s on 16 vCPUs (AMD EPYC).", "r²SCAN single point with band energies, 5 runs (12 atoms, 75 k-points): from 7 s (bands at 1 k-point) to 20 s (bands at 99 k-points) on 4 vCPUs (AMD EPYC), summing to 58 s.", "Together these used 9.5 vCPU-minutes."]}}